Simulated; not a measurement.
{"formula": "V2Pd4Cu3", "space_group": "C2/m", "property": "orbital make-up of the electronic states", "method": {"name": "r²SCAN, with Löwdin's projections of the states", "program": "our DFT code", "known_error": "In our tests on 61 crystals, our DFT code and VASP agreed within 0.05 eV on a centre and 1 point on a share nine times in ten, but another choice of orbitals often changes a share by 10 to 60% of itself, and typically moves a centre by 0.1 eV, or by 0.3 for an early metal's d and 0.7 for a metal's p."}, "notes": ["Our DFT code projects the states on free atoms' orbitals, made orthogonal by Löwdin's method, and our own script averages over energy, so counts and shares are approximate.", "A shell's centre is the mean energy of the middle 80% of its filled states, over all its element's atoms, and its marks are the means around their 10% and 90% points. Its count includes its share of the bonds, so a formally empty shell has one too.", "Energies are from the Fermi level, and states are counted down to −12 eV, or −17 for V 3d. A shell may have gaps between its marks, so its centre is a mean and needn't be a level. Weight in a distant band can pull a mark far out, and the centre too.", "Densities of states are of both spins, and are converged to about 5%, except beside narrow peaks and in dips. Those at the Fermi level are averaged over about 0.1 eV, so beside a steep edge they take in its tail.", "The rest of the states lies in shells that aren't named, such as most elements' outer s, or in no orbital, as between the atoms. Most metals' empty p shells aren't projected on, so their neighbours' counts and shares take in part of that weight.", "The remaining notes are on the crystal's structure and ground state.", "r²SCAN can give a metal moments that are too large, or that the real one lacks, and can choose the wrong order."], "caution": "The crystal's structure or ground state is in some doubt; see the notes after the results.", "structure": {"cell": {"a": 8.398, "b": 3.78, "c": 8.045, "beta": 107.07}, "sites": [["V", "4i", 0.3285, 0, 0.7752], ["Pd", "4i", 0.0097, 0, 0.3347], ["Pd", "4i", 0.3355, 0, 0.1114], ["Cu", "2a", 0, 0, 0], ["Cu", "4i", 0.335, 0, 0.4489]], "relaxed_in": "r²SCAN", "starting_structure": "a calculated one from the Alexandria database"}, "values": {"filled_shells": {"V 3d": {"electrons_per_atom": 3.8, "centre_eV": -1.89, "lower_mark_eV": -4.8, "upper_mark_eV": -0.2}, "Pd 4d": {"electrons_per_atom": 9.3, "centre_eV": -3.49, "lower_mark_eV": -5.2, "upper_mark_eV": -1.5}, "Cu 3d": {"electrons_per_atom": 9.7, "centre_eV": -2.84, "lower_mark_eV": -4.4, "upper_mark_eV": -1.6}}, "states_at_the_fermi_level_per_eV_per_atom": 0.63, "mean_states_per_eV_per_atom_in_ranges_from_the_fermi_level": {"−1.5 to 0 eV": 0.8, "−0.3 to 0 eV": 0.67, "0 to 0.3 eV": 0.64, "0 to 1.5 eV": 0.67}, "shares_at_the_fermi_level_percent": {"V 3d": 58, "Pd 4d": 21, "Cu 3d": 8, "the rest": 13}, "states_at_the_fermi_level_per_eV_per_atom_of_its_element": {"V 3d": 1.64, "Pd 4d": 0.3, "Cu 3d": 0.15}}, "ground_state": {"method": "r²SCAN", "program": "our DFT code", "energy_above_hull_meV_per_atom": 30, "magnetic_order": "antiferromagnetic"}, "notes_on_the_results": {"notes": ["Within 1.5 eV of the Fermi level the density of states, per eV and atom and averaged over about 0.1 eV, is highest (1.16) at the lower end of that range. Within 1.5 eV of the Fermi level it is lowest (0.55) at +0.95 eV.", "The remaining notes are on the crystal's structure and ground state.", "In its magnetic order, a distortion strains the crystal by up to 0.2% and shifts atoms by up to 0.01 Å, which is averaged out in the structure that is given."]}, "run_times": {"this_property": ["Our DFT code, r²SCAN single point with density of states (18 atoms, 200 k-points, 1,350-point k-mesh for the density of states, spin-polarised): 3.2 min on 16 vCPUs (AMD EPYC)."]}}